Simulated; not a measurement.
{"formula": "SrAl2O4", "space_group": "P6_3", "property": "dielectric response", "method": {"name": "r²SCAN perturbation theory, at 0 K", "program": "dft", "known_error": "In our tests against measurements, in r²SCAN, electronic permittivities of main-group and closed-shell compounds were typically 4% too high (65 crystals), and static ones under 20 were 4% off (85, mostly measured at room temperature)."}, "notes": ["The indices and the reflectance, at normal incidence, hold well below the gap and above the vibrations, and the polarisability is by Clausius and Mossotti's relation. A single permittivity is a mean over directions, and the single index and the reflectance follow from the mean electronic permittivity. The principal indices are listed lowest first, and the birefringence is their spread.", "Tensors have x along a and y in the plane of a and b, and a Born tensor is that of the atom at its site's listed position, with a row for each direction of the field. An element's sites are numbered in the structure's order.", "The listed frequencies are harmonic, at Γ and transverse, with each degenerate set given once. Stability away from Γ wasn't calculated.", "The static permittivity is for a cell that keeps its shape, so it leaves out any part from a piezoelectric strain.", "The remaining notes are on the crystal's structure and ground state.", "A real form can lie above another if it is made at high pressure or temperature. DFT can also misrank two forms, as r²SCAN puts rutile above anatase, and hcp Co above bcc.", "The gap in r²SCAN is typically 20 to 30% too narrow, by our tests."], "caution": "The crystal's structure or ground state is in some doubt; see the notes after the results.", "structure": {"cell": {"a": 8.903, "c": 8.402}, "sites": [["Sr", "2a", 0, 0, 0], ["Sr", "2b", "1/3", "2/3", 0.0166], ["Sr", "2b", "1/3", "2/3", 0.4787], ["Al", "6c", 0.016, 0.3392, 0.3125], ["Al", "6c", 0.02, 0.3364, 0.7049], ["O", "6c", 0.0937, 0.5515, 0.2401], ["O", "6c", 0.0945, 0.3676, 0.5083], ["O", "6c", 0.1112, 0.2309, 0.2207], ["O", "6c", 0.2083, 0.4183, 0.8214]], "relaxed_in": "r²SCAN", "starting_structure": "a calculated one from the Materials Project"}, "values": {"static_permittivity": 10.1, "electronic_permittivity": 2.75, "ionic_permittivity": 7.36, "refractive_index": 1.66, "principal_refractive_indices": [1.652, 1.663, 1.663], "birefringence": 0.011, "reflectance_below_the_gap": 0.062, "electronic_polarisability_Å3_per_formula_unit": 8.47, "static_permittivity_tensor": [[10.1, 0, 0], [0, 10.1, 0], [0, 0, 10.2]], "electronic_permittivity_tensor": [[2.77, 0, 0], [0, 2.77, 0], [0, 0, 2.73]], "born_charges_e": [{"site": "Sr1", "mean": 2.51, "tensor": [[2.42, 0.02, 0], [-0.02, 2.42, 0], [0, 0, 2.68]]}, {"site": "Sr2", "mean": 2.48, "tensor": [[2.35, -0.01, 0], [0.01, 2.35, 0], [0, 0, 2.74]]}, {"site": "Sr3", "mean": 2.41, "tensor": [[2.49, 0, 0], [0, 2.49, 0], [0, 0, 2.25]]}, {"site": "Al1", "mean": 2.47, "tensor": [[2.51, -0.01, -0.03], [0.05, 2.57, 0.01], [0.03, 0, 2.35]]}, {"site": "Al2", "mean": 2.5, "tensor": [[2.63, 0.01, 0.01], [-0.03, 2.47, 0.01], [-0.06, 0.02, 2.42]]}, {"site": "O1", "mean": -1.87, "tensor": [[-1.95, 0.26, -0.16], [0.23, -2.05, 0.26], [-0.14, 0.3, -1.6]]}, {"site": "O2", "mean": -1.88, "tensor": [[-1.44, -0.13, 0.01], [-0.14, -1.81, 0.09], [0, 0.06, -2.4]]}, {"site": "O3", "mean": -1.86, "tensor": [[-2.16, -0.03, 0.27], [0.01, -1.75, -0.18], [0.31, -0.17, -1.67]]}, {"site": "O4", "mean": -1.84, "tensor": [[-2.14, 0.08, -0.26], [0.07, -1.73, -0.22], [-0.29, -0.24, -1.65]]}], "infrared_active_frequencies_cm-1": [75, 80, 93, 100, 107, 123, 151, 172, 189, 205, 215, 217, 253, 272, 295, 299, 349, 353, 385, 396, 418, 420, 436, 442, 471, 509, 562, 604, 635, 656, 697, 741, 784, 809, 810, 820, 824, 863, 867, 891], "permittivity_that_each_adds": [1.52, 0.41, 0.38, 1.01, 0.83, 0.27, 0.64, 0.0, 0.34, 0.0, 0.23, 0.0, 0.03, 0.0, 0.0, 0.0, 0.06, 0.01, 0.05, 0.07, 0.07, 0.18, 0.28, 0.08, 0.0, 0.02, 0.02, 0.0, 0.07, 0.23, 0.02, 0.01, 0.1, 0.15, 0.0, 0.01, 0.18, 0.08, 0.01, 0.0], "other_optical_frequencies_cm-1": [46, 56, 91, 95, 104, 125, 131, 147, 154, 198, 200, 214, 234, 249, 255, 282, 288, 295, 303, 346, 371, 376, 389, 412, 434, 439, 501, 512, 587, 606, 627, 672, 701, 760, 808, 812, 818, 820, 843, 865, 893, 912], "highest_polar_longitudinal_frequency_cm-1": 935}, "measured": ["Measured on Sr(AlO2)2 (P21): refractive index 1.649 (at 589 nm, least principal value)."], "ground_state": {"method": "r²SCAN", "program": "dft", "energy_above_hull_meV_per_atom": 7, "magnetic_order": "none"}, "notes_on_the_results": {"notes": ["Of the 7.36 that the ions add to the mean permittivity, 1.52 comes from the vibration at 75 cm⁻¹ (kinetic energy 54% O and 37% Sr), 1.01 from that at 100 cm⁻¹ (60% Sr and 31% O) and 0.83 from that at 107 cm⁻¹ (80% Sr and 14% O). The polar vibrations' mean frequency, weighted by what each adds and taken over inverse squares, is 109 cm⁻¹.", "The lowest optical vibration's kinetic energy is 49% O and 45% Sr, and the highest one's 79% O and 21% Al.", "The remaining notes are on the crystal's structure and ground state.", "The crystal lies 7 meV per atom above another structure of this formula, a measured one (COD 2002284) in space group P2_1."]}, "run_times": {"this_property": ["r²SCAN DFPT Γ-point phonons, permittivity and Born charges with their ground state (42 atoms, 3×3×3 k-mesh): 11 min on 16 vCPUs (AMD EPYC)."]}}